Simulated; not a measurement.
{"formula": "Ba4La3F17", "space_group": "P1", "property": "self-trapping of a carrier as a small polaron", "of": {"carrier": "electron"}, "method": {"name": "r²SCAN supercell at one k-point, searched from several distortions in PBEsol, with the carrier's self-interaction avoided by taking its energy from an orbital of the distorted, neutral cell and its forces from a run with a twentieth of it, and corrected for the cell's size", "program": "VASP 6.6.1, with our DFT code for the permittivities, and pydefect 0.10.1 for the correction", "known_error": "In 34 cases in oxides and halides, of which only three were free holes, it agreed with measurement on whether a carrier traps itself."}, "notes": ["The remaining notes are on the crystal's structure and ground state.", "The gap of a halide in r²SCAN is typically 25 to 35% too narrow, by our tests."], "caution": "Some of these results are doubtful; see the notes after them.", "structure": {"cell": {"a": 9.575, "b": 9.58, "c": 9.618, "alpha": 73.19, "beta": 72.69, "gamma": 72.92}, "sites": [["Ba", "1a", 0, 0, 0], ["Ba", "1a", 0.0385, 0.6337, 0.7905], ["Ba", "1a", 0.4296, 0.8388, 0.6953], ["Ba", "1a", 0.4717, 0.473, 0.4725], ["Ba", "1a", 0.6248, 0.7884, 0.0478], ["Ba", "1a", 0.6755, 0.4254, 0.8497], ["Ba", "1a", 0.7802, 0.0441, 0.6344], ["Ba", "1a", 0.8422, 0.6804, 0.425], ["La", "1a", 0.1157, 0.2763, 0.5822], ["La", "1a", 0.1969, 0.8938, 0.3498], ["La", "1a", 0.2624, 0.5638, 0.1227], ["La", "1a", 0.3387, 0.2129, 0.9074], ["La", "1a", 0.5791, 0.1249, 0.2713], ["La", "1a", 0.9097, 0.3534, 0.1942], ["F", "1a", 0.0092, 0.5758, 0.116], ["F", "1a", 0.0648, 0.2899, 0.9604], ["F", "1a", 0.0849, 0.7787, 0.2252], ["F", "1a", 0.1178, 0.0472, 0.5296], ["F", "1a", 0.1815, 0.4914, 0.3946], ["F", "1a", 0.1888, 0.762, 0.9057], ["F", "1a", 0.2053, 0.3045, 0.1642], ["F", "1a", 0.2261, 0.0891, 0.7778], ["F", "1a", 0.2441, 0.3903, 0.6911], ["F", "1a", 0.2735, 0.992, 0.0828], ["F", "1a", 0.2805, 0.7198, 0.5664], ["F", "1a", 0.3502, 0.4618, 0.9009], ["F", "1a", 0.3792, 0.6889, 0.2481], ["F", "1a", 0.3842, 0.199, 0.4781], ["F", "1a", 0.4348, 0.9413, 0.3254], ["F", "1a", 0.4749, 0.6575, 0.9536], ["F", "1a", 0.4844, 0.3915, 0.19], ["F", "1a", 0.518, -0.0018, 0.8255], ["F", "1a", 0.541, 0.149, 0.03], ["F", "1a", 0.5613, 0.2816, 0.7122], ["F", "1a", 0.5984, 0.5975, 0.5995], ["F", "1a", 0.6526, 0.9442, 0.4826], ["F", "1a", 0.6977, 0.2483, 0.3842], ["F", "1a", 0.7101, 0.566, 0.2821], ["F", "1a", 0.7242, 0.748, 0.7438], ["F", "1a", 0.7579, 0.9072, 0.1907], ["F", "1a", 0.7814, 0.2275, 0.0888], ["F", "1a", 0.8076, 0.5287, 0.9924], ["F", "1a", 0.8703, 0.8792, 0.8751], ["F", "1a", 0.8996, 0.1917, 0.7596], ["F", "1a", 0.9351, 0.4864, 0.6631], ["F", "1a", 0.9318, 0.3595, 0.4335], ["F", "1a", 0.9867, 0.0822, 0.2741], ["F", "1a", 0.9857, 0.8138, 0.5294]], "relaxed_in": "r²SCAN", "starting_structure": "a guess, made by putting other elements into another crystal's structure, and relaxing or resizing it with learned potentials"}, "values": {"trapping_energy_eV": null}, "ground_state": {"method": "r²SCAN", "program": "our DFT code", "energy_above_hull_meV_per_atom": 0, "magnetic_order": "none"}, "notes_on_the_results": {"notes": ["The supercell has 48 atoms, and its images lie 9.6 Å apart. In that cell, at one mean-value k-point, away from Γ, VASP relaxed four starting distortions with PBEsol, and then with r²SCAN the lowest that stayed localised. In r²SCAN, at that k-point, the undistorted cell's lowest empty orbital is 98% on La, counting only what lies within spheres about the atoms, which would miss much of it if it is s-like. The electron's level is the energy of the lowest empty orbital of the distorted, neutral cell.", "Self-trapping energy: not settled, since the electron is bound by 1.71 eV on La, whose empty 4f levels r²SCAN puts too low, so neither the site nor the energy can be trusted.", "In the lowest state whose relaxation finished in r²SCAN, the electron traps itself and gains 1.71 eV over a free one at the conduction-band bottom, and its level lies 3.52 eV below that edge. These numbers, and the structure below, are only for information and may be wrong.", "99% of its orbital is on one La. The La's 9 bonds to F, of 2.40 to 2.69 Å, lengthen by between 0.13 and 0.25 Å.", "These energies already include pydefect's correction for the cell's small size, mostly for the ions' polarisation beyond it. It lowers the electron's energy by 0.71 eV and deepens its level by 1.43 eV, but those parts depend on the supercell. The correction uses a high-frequency permittivity of 2.5, and a static permittivity of 13.8 to 17.8 by axis."]}, "run_times": {"this_property": ["Our DFT code, r²SCAN single point (48 atoms, 12 k-points): 8 s on 16 vCPUs (AMD EPYC).", "Our DFT code, r²SCAN DFPT Γ-point phonons, permittivity and Born charges with their ground state (48 atoms, 12 k-points, further k-points of its own for the field's response): 6.0 min on 16 vCPUs (Intel Xeon).", "pydefect, finite-size charge corrections, 5 runs: 2 to 4 s each on 4 vCPUs (AMD EPYC), summing to 15 s."]}}